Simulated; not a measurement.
{"material": "amorphous SiO₂/largely crystalline HfO₂ with an oxide layer of 75% Pr and 25% Gd", "family": "dipole layers between amorphous silica and largely crystalline hafnia", "design": {"dopant": "Pr", "codopant": "Gd", "share": 25}, "added_cations_1e14_per_cm2": {"Gd": 1.81, "Pr": 5.44}, "method": "Learned potentials made this structure. NEP89 quenched the two films, and PET-MAD relaxed them, and then, with every mass set to 25 u, melted the middle of the stack at 5000 K, held it at 3200 K for 4.5 ps, cooled it to 1400 K in 9 ps and then to 100 K, and relaxed it. r²SCAN in VASP at 420 eV (PAW, Γ point, dipole correction) then relaxed it for up to 12 steps, towards 0.12 eV/Å. Atoms tagged 0 stayed where the potentials put them, and those tagged 2 moved as one body. A threshold shift is the vacuum step of a blank, which is the same stack with a layer of HfO₂, less this stack's. The learned potential is poor for open 4f shells, so it melted Y in place of Gd, and only the DFT relaxation tells the two apart. There Gd is trivalent, with its 4f electrons held in the core, so their levels are left out of the gap. The learned potential is poor for open 4f shells, so it melted La in place of Pr, and only the DFT relaxation tells the two apart. There Pr is trivalent, with its 4f electrons held in the core, so their levels are left out of the gap. Our DFT code has no PAW file of Eu, Gd or Yb with 4f in the core, so VASP calculated these cells. The undoped ones are our DFT code's.", "check_against_measurements": "This method missed its check: for six elements, differences between mean shifts were 0.32 V off, where 0.25 was allowed and predicting no change gives 0.44. That supports a large change's direction, and not its size. The other quantities are unchecked. Measured with Gd alone, in other stacks: about −0.35 V from a cap of unknown dose, though +0.11 V without the gate's silicon overlayer (Caraveo-Frescas et al., Applied Physics Letters, 2012). No measured shift was compared for Pr.", "limits": "There is no silicon channel, gate metal or fixed charge, and the layer was put at the interface by hand. The potentials have no explicit long-range electrostatics. PET-MAD's energies favour large dipoles more than r²SCAN's do, so it probably exaggerates differences between layers. The slab's free faces can set its gap. The melt's height is fixed by an assumed volume for each oxide, which the added thickness mostly repeats.", "note": "This is one small glass. Its step scatters from glass to glass by 0.6 to 1.2 V, depending on the layer, so only the mean of many is a prediction. A state's shares are of its weight inside VASP's PAW spheres, and another division would give other shares.", "caution": "Some of these results are doubtful; see the notes after them.", "zero_of_the_shifts": "The blank only adds HfO₂ to HfO₂, which should shift nothing, yet its vacuum step lies 0.26 ± 0.05 V from that of the stack with no layer, for an unknown cause. So the zero of these shifts is unsure by about that much, and those from the blank were mostly more negative than the measured ones.", "threshold_shift_of_all_cells_V": {"mean": -0.551, "standard_error": 0.065, "cells": 128, "mean_from_the_stack_with_no_layer": -0.287}, "r2SCAN": {"vacuum_step_hafnia_less_silica_eV": 0.459, "slab_gap_eV": 3.476, "highest_filled_state_shares": {"O": 0.91, "Si": 0.0, "Hf": 0.05, "Pr": 0.03, "Gd": 0.01}, "lowest_empty_state_shares": {"O": 0.53, "Si": 0.42, "Hf": 0.0, "Pr": 0.03, "Gd": 0.01}, "threshold_shift_V": -2.25, "largest_force_left_eV_per_angstrom": 0.099, "dopants": {"Gd": {"effective_coordination_number": 5.11, "oxygen_bond_angstrom": 2.276, "share_of_its_oxygens_on_Si": 0.45, "share_of_its_oxygens_on_Hf": 0.45}, "Pr": {"effective_coordination_number": 5.5, "oxygen_bond_angstrom": 2.4, "share_of_its_oxygens_on_Si": 0.31, "share_of_its_oxygens_on_Hf": 0.69}}, "Si_O_Si_bridges": 43, "oxygens_on_one_Si": 10, "O_O_bonds": 0}, "structure_from_the_learned_potentials": {"cell_angstrom": [10.5, 10.5, 30.0], "elements": "O O Si O Si O Si O O O O Si O Si O O Si O O O O O O Si O O O O Si O O O Si Si Si O O Si O O Si O Si O O Si Si O O Si O Si Si O Si Si O O O O O O O O O O O Si O O Si Si Hf O O Hf O Hf Hf O O O O O O Hf O Hf O O O O O Hf Hf O Hf Hf O O Hf Hf O O Hf Hf Hf O O Hf O Hf O O O O O O Hf Hf O O O Hf O Hf O O O O O O O O O O O O Hf O O O Hf Hf O O O O Pr Gd O Pr Pr O Pr O Pr O Gd O O O Pr O", "tags": "11100011000100101010111111001111011110100100110001010000101110011011010122222211221222221121222212211121121121211122221212121121112111112112112111111111111111111111", "positions_angstrom": [[7.897, 3.188, 10.484], [3.308, 5.484, 10.162], [0.451, 6.507, 13.017], [10.055, 2.446, 9.24], [4.059, 4.326, 6.29], [10.076, 6.903, 8.081], [3.232, 6.467, 11.476], [6.583, 2.502, 15.408], [9.13, 8.247, 6.203], [6.52, 6.773, 8.044], [8.006, 0.011, 6.135], [4.474, 9.182, 10.921], [5.602, 4.932, 6.224], [1.937, 6.441, 5.982], [0.689, 7.417, 10.012], [5.473, 0.71, 6.872], [5.987, 5.465, 12.497], [7.048, 4.171, 8.276], [6.959, 6.493, 13.251], [9.766, 10.467, 7.988], [9.314, 0.499, 10.554], [5.617, 8.285, 10.141], [3.9, 0.076, 10.283], [2.832, 1.234, 9.761], [5.148, 3.493, 9.746], [9.704, 6.847, 11.913], [3.003, 5.303, 5.444], [2.064, 6.485, 7.607], [0.106, 1.127, 11.411], [5.799, 4.031, 13.248], [8.215, 3.156, 13.419], [4.491, 6.107, 12.409], [3.913, 1.186, 6.716], [9.66, 6.738, 10.278], [6.655, 4.052, 9.872], [5.298, 9.591, 12.249], [0.344, 7.756, 13.997], [9.46, 9.825, 6.498], [6.53, 5.297, 10.919], [7.665, 1.368, 8.329], [1.809, 9.397, 6.239], [8.24, 7.578, 9.907], [6.841, 5.403, 7.221], [6.835, 9.361, 8.248], [0.057, 0.757, 12.969], [9.486, 3.518, 10.336], [6.793, 7.977, 9.103], [0.389, 10.054, 5.714], [3.007, 0.001, 6.006], [5.487, 0.058, 13.578], [3.948, 2.685, 5.997], [3.674, 4.106, 9.381], [1.074, 7.456, 8.442], [0.328, 6.162, 5.677], [9.141, 1.09, 9.004], [9.542, 6.713, 6.555], [4.196, 10.392, 16.888], [3.537, 4.511, 7.77], [4.089, 0.461, 14.216], [6.253, 1.392, 13.052], [1.847, 6.207, 12.247], [3.166, 1.264, 8.162], [1.465, 8.93, 7.802], [9.68, 5.095, 10.034], [3.302, 8.07, 11.101], [2.218, 7.992, 5.477], [10.369, 2.839, 11.56], [6.716, 2.781, 13.813], [8.254, 5.712, 6.441], [1.446, 0.792, 10.524], [6.946, 0.243, 7.378], [3.237, 0.272, 15.589], [9.82, 8.831, 24.119], [2.816, 2.333, 22.55], [8.065, 4.737, 24.546], [8.069, 0.923, 23.031], [9.814, 2.336, 22.547], [4.567, 0.923, 23.034], [7.882, 2.087, 16.91], [8.047, 1.168, 20.882], [2.816, 7.581, 22.534], [1.068, 9.975, 24.551], [9.78, 9.427, 19.084], [8.071, 9.98, 24.552], [9.818, 5.054, 22.731], [6.319, 8.832, 24.123], [6.317, 10.308, 22.742], [1.07, 6.169, 23.014], [0.114, 4.627, 17.121], [8.085, 6.455, 20.852], [4.565, 9.979, 24.556], [0.801, 1.213, 20.808], [9.823, 7.582, 22.531], [2.818, 3.587, 24.132], [6.317, 3.59, 24.127], [8.066, 2.294, 24.503], [1.152, 10.333, 19.321], [9.816, 3.588, 24.129], [9.819, 10.308, 22.735], [4.529, 6.521, 21.002], [4.542, 0.078, 19.099], [8.012, 5.49, 18.869], [4.569, 2.292, 24.507], [4.695, 7.347, 16.537], [6.199, 7.788, 20.436], [1.068, 0.922, 23.029], [9.692, 2.6, 20.424], [3.088, 6.655, 18.678], [1.068, 7.533, 24.49], [9.739, 7.868, 20.444], [1.068, 4.731, 24.547], [1.221, 5.608, 18.575], [0.056, 5.148, 13.83], [2.784, 1.242, 18.973], [6.318, 5.055, 22.726], [8.071, 7.539, 24.485], [6.313, 2.334, 22.547], [2.82, 5.052, 22.733], [2.918, 7.706, 20.442], [8.069, 6.172, 23.012], [7.401, 3.906, 17.735], [4.569, 4.736, 24.548], [9.819, 6.517, 18.916], [2.818, 8.83, 24.122], [5.025, 3.838, 19.718], [7.995, 10.406, 19.167], [1.064, 2.288, 24.504], [8.062, 3.813, 20.318], [1.302, 6.281, 20.71], [9.59, 2.052, 15.779], [6.32, 7.584, 22.533], [6.343, 1.361, 18.76], [0.772, 0.116, 17.384], [1.263, 7.14, 16.977], [1.127, 8.822, 20.69], [0.598, 3.796, 19.693], [4.572, 7.538, 24.485], [4.559, 9.074, 20.555], [6.37, 2.593, 20.389], [2.818, 10.306, 22.738], [4.72, 1.274, 20.834], [9.266, 1.742, 18.642], [4.568, 6.17, 23.012], [2.987, 8.169, 17.033], [7.938, 8.93, 20.631], [2.837, 9.183, 18.802], [6.269, 9.209, 18.708], [6.22, 6.346, 19.042], [7.946, 8.444, 13.053], [6.732, 8.573, 16.515], [6.389, 9.602, 14.492], [1.067, 2.509, 17.307], [9.754, 6.412, 15.91], [2.68, 4.17, 18.081], [0.038, 10.022, 15.368], [7.914, 0.034, 17.068], [4.837, 5.122, 17.684], [2.385, 9.358, 15.444], [10.176, 2.97, 13.868], [8.638, 8.5, 15.165], [2.191, 1.507, 15.534], [7.815, 6.654, 17.095], [2.904, 3.137, 20.343], [2.794, 2.868, 10.004]]}, "structure_after_r2SCAN": {"cell_angstrom": [10.5, 10.5, 30.0], "elements": "O O Si O Si O Si O O O O Si O Si O O Si O O O O O O Si O O O O Si O O O Si Si Si O O Si O O Si O Si O O Si Si O O Si O Si Si O Si Si O O O O O O O O O O O Si O O Si Si Hf O O Hf O Hf Hf O O O O O O Hf O Hf O O O O O Hf Hf O Hf Hf O O Hf Hf O O Hf Hf Hf O O Hf O Hf O O O O O O Hf Hf O O O Hf O Hf O O O O O O O O O O O O Hf O O O Hf Hf O O O O Pr Gd O Pr Pr O Pr O Pr O Gd O O O Pr O", "tags": "11100011000100101010111111001111011110100100110001010000101110011011010122222211221222221121222212211121121121211122221212121121112111112112112111111111111111111111", "positions_angstrom": [[7.891, 3.212, 10.485], [3.262, 5.525, 10.166], [0.418, 6.624, 12.976], [10.055, 2.446, 9.24], [4.059, 4.326, 6.29], [10.076, 6.903, 8.081], [3.24, 6.534, 11.475], [6.703, 2.699, 15.358], [9.13, 8.247, 6.203], [6.52, 6.773, 8.044], [8.006, 0.011, 6.135], [4.493, 9.235, 10.926], [5.602, 4.932, 6.224], [1.937, 6.441, 5.982], [0.685, 7.418, 10.001], [5.473, 0.71, 6.872], [6.068, 5.625, 12.446], [7.048, 4.171, 8.276], [7.007, 6.707, 13.151], [9.766, 10.467, 7.988], [9.323, 0.512, 10.557], [5.636, 8.332, 10.15], [3.908, 0.106, 10.247], [2.833, 1.254, 9.764], [5.146, 3.568, 9.781], [9.678, 6.82, 11.853], [3.003, 5.303, 5.444], [2.064, 6.485, 7.607], [0.109, 1.163, 11.425], [5.955, 4.185, 13.188], [8.349, 3.2, 13.344], [4.528, 6.174, 12.362], [3.913, 1.186, 6.716], [9.641, 6.734, 10.23], [6.665, 4.102, 9.882], [5.263, 9.722, 12.243], [0.147, 7.95, 13.83], [9.46, 9.825, 6.498], [6.583, 5.405, 10.854], [7.665, 1.368, 8.329], [1.809, 9.397, 6.239], [8.254, 7.6, 9.844], [6.841, 5.403, 7.221], [6.835, 9.361, 8.248], [0.048, 0.806, 12.984], [9.483, 3.531, 10.331], [6.793, 7.977, 9.103], [0.389, 10.054, 5.714], [3.007, 0.001, 6.006], [5.53, 0.2, 13.548], [3.948, 2.685, 5.997], [3.666, 4.148, 9.4], [1.074, 7.456, 8.442], [0.328, 6.162, 5.677], [9.141, 1.09, 9.004], [9.542, 6.713, 6.555], [4.139, 10.668, 16.866], [3.537, 4.511, 7.77], [4.145, 0.62, 14.227], [6.273, 1.548, 13.008], [1.859, 6.325, 12.283], [3.166, 1.264, 8.162], [1.465, 8.93, 7.802], [9.679, 5.095, 9.97], [3.313, 8.122, 11.059], [2.218, 7.992, 5.477], [10.407, 2.877, 11.531], [6.832, 2.911, 13.757], [8.254, 5.712, 6.441], [1.45, 0.82, 10.537], [6.946, 0.243, 7.378], [3.193, 0.541, 15.55], [9.832, 9.198, 24.08], [2.829, 2.701, 22.511], [8.078, 5.105, 24.506], [8.081, 1.291, 22.991], [9.827, 2.703, 22.508], [4.58, 1.291, 22.994], [7.898, 2.414, 16.955], [8.067, 1.534, 20.851], [2.829, 7.949, 22.494], [1.08, 10.343, 24.512], [9.802, 9.804, 19.123], [8.084, 10.347, 24.512], [9.831, 5.422, 22.692], [6.331, 9.2, 24.084], [6.329, 10.676, 22.702], [1.082, 6.536, 22.974], [0.053, 4.912, 17.201], [8.097, 6.813, 20.817], [4.577, 10.346, 24.517], [0.832, 1.569, 20.79], [9.836, 7.949, 22.492], [2.831, 3.954, 24.092], [6.33, 3.958, 24.088], [8.078, 2.661, 24.464], [1.186, 10.663, 19.354], [9.829, 3.955, 24.09], [9.832, 10.676, 22.696], [4.551, 6.892, 20.961], [4.561, 0.403, 19.079], [8.025, 5.818, 18.835], [4.582, 2.659, 24.468], [4.676, 7.66, 16.555], [6.211, 8.144, 20.419], [1.08, 1.29, 22.99], [9.715, 2.956, 20.411], [3.067, 6.994, 18.66], [1.08, 7.9, 24.45], [9.734, 8.216, 20.427], [1.081, 5.099, 24.508], [1.215, 5.915, 18.612], [0.075, 5.333, 13.898], [2.806, 1.581, 18.928], [6.33, 5.422, 22.686], [8.083, 7.907, 24.446], [6.326, 2.702, 22.507], [2.832, 5.419, 22.694], [2.932, 8.046, 20.426], [8.081, 6.54, 22.972], [7.294, 4.22, 17.74], [4.582, 5.103, 24.508], [9.829, 6.86, 18.906], [2.83, 9.198, 24.082], [5.038, 4.198, 19.752], [8.013, 10.751, 19.174], [1.076, 2.656, 24.465], [8.095, 4.156, 20.273], [1.324, 6.611, 20.68], [9.639, 2.314, 15.809], [6.332, 7.952, 22.494], [6.383, 1.711, 18.726], [0.812, 0.464, 17.445], [1.262, 7.447, 16.963], [1.136, 9.144, 20.686], [0.66, 4.118, 19.709], [4.584, 7.906, 24.446], [4.567, 9.431, 20.528], [6.393, 2.948, 20.365], [2.83, 10.674, 22.698], [4.747, 1.626, 20.78], [9.295, 2.124, 18.621], [4.581, 6.538, 22.973], [2.975, 8.492, 17.041], [7.943, 9.283, 20.611], [2.85, 9.511, 18.808], [6.281, 9.571, 18.706], [6.273, 6.734, 19.007], [8.2, 8.577, 13.152], [6.766, 8.822, 16.54], [6.504, 9.774, 14.423], [1.102, 2.82, 17.334], [9.844, 6.682, 15.922], [2.682, 4.504, 18.044], [-0.066, 10.382, 15.51], [7.981, 0.359, 17.073], [4.817, 5.488, 17.752], [2.288, 9.654, 15.447], [10.335, 3.118, 13.895], [8.734, 8.772, 15.306], [2.176, 1.815, 15.46], [7.857, 6.879, 17.041], [2.933, 3.412, 20.309], [2.8, 2.889, 9.99]]}, "notes_on_the_results": {"known_limit": "Where our DFT code holds a lanthanide's 4f shell in the core, it uses pslibrary's PAW files with an added f projector. That projector was set by agreement with VASP, so a repeat in VASP isn't wholly independent. "}, "run_times": ["melt and quench of 2 cells with the learned potential PET-MAD, 64 runs (164 atoms): 1,934 to 5,823 s each on 4 vCPUs (AMD EPYC, Intel Xeon).", "r²SCAN relaxation in VASP, 128 runs (164 atoms): 898 to 4,539 s each on 16 vCPUs (AMD EPYC, Intel Xeon).", "HSE06 single point in VASP, 4 runs (164 atoms): 1,324 to 2,390 s each on 16 vCPUs (AMD EPYC, Intel Xeon)."]}